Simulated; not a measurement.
{"formula": "SrCoN", "space_group": "P4_2/mmc", "property": "magnetocrystalline anisotropy and orbital moments", "method": {"name": "r²SCAN with spin–orbit coupling, in the projected form, by second variation, summed by tetrahedra, without the spins' canting", "program": "dft", "known_error": "On 20 ferromagnetic metals in our tests, given their measured structures and orders, it had the measured easy direction for 16 and the anisotropy constant within a factor of two for 10, but another order can reverse its sign. r²SCAN has no unique form for spins that can tilt. On 60 random magnets with small cells, in the DFT code but with smearing, older PAW data and coarser k-meshes, the spin–orbit part in its multicollinear form, which we trust less, differed from the projected form's by a median of 21%, and had the other sign for 6."}, "notes": ["The anisotropy is for 0 K, and includes the dipolar energy. We haven't tested the orbital moments against measurements.", "The remaining notes are on the crystal's structure and ground state.", "r²SCAN can give a metal moments that are too large, or that the real one lacks, and can choose the wrong order."], "caution": "The crystal's structure or ground state is in some doubt; see the notes after the results.", "values": {"anisotropy_constant_MJ_per_m3": 1.11, "anisotropy_energy_meV_per_magnetic_atom": 0.35, "easy_axis": "c", "direction_is_clear_of_the_k_point_error": true, "orbital_moments_μB": {"spins along c": {"Co": 0.076}, "spins along a": {"Co": 0.046}}}, "structure": {"cell": {"a": 3.611, "c": 7.771}, "sites": [["Sr", "2e", 0, 0, 0.25], ["Co", "2b", 0.5, 0.5, 0], ["N", "2c", 0, 0.5, 0]], "relaxed_in": "r²SCAN", "starting_structure": "a calculated one, made by putting other elements into a structure from the Materials Project or the Crystallography Open Database and relaxing it with the learned potential PET-OMat"}, "ground_state": {"method": "r²SCAN", "program": "dft", "energy_above_hull_meV_per_atom": 10, "magnetic_order": "antiferromagnetic"}, "notes_on_the_results": {"notes": ["In the calculated order, spins are opposed in all of the Co–Co pairs at 3.61 Å and in all at 3.89 Å. The real crystal's pattern can be another.", "Spin–orbit coupling is added to the collinear state by second variation. In r²SCAN the spin moments within atomic spheres are Co ±1.44 μB.", "The easy axis is c. Spins at right angles to it, along a, cost 0.352 meV per magnetic atom more, so K = 1.11 MJ/m³, to within about 0.01 from the k-points and how they are summed.", "In meV per magnetic atom, the energy along a less that along c is made of +0.342 from spin–orbit coupling in second variation with smearing, +0.008 from removing the smearing and +0.002 from the dipolar fields between the atoms (without a sample's shape). Half the change in each element's spin–orbit energy is Sr −0.012, Co +0.344, N +0.009. That splits what two elements cause together equally between them, and would add up to the first part if second order were exact.", "Orbital moments are means over a site's atoms, projected on orthogonalised (Löwdin) atomic orbitals, in second variation, and positive where parallel to the atom's spin.", "The dipolar part is summed over the spin density of the run without spin–orbit coupling. It leaves out each atom's field on itself, taking an atom to be all the points that lie nearest to it.", "In its projected form, r²SCAN sees the spin density only along the direction that is being tested, so a tilt of the spins away from that direction has no exchange field. Symmetry lets the spins cant when they lie along some of these directions. The projected form leaves out the energy of that canting, which can exceed the whole anisotropy, and reverse its sign.", "By the DFT code's own check, the state without spin–orbit coupling may be unstable. No lower one was sought, and it could have another anisotropy.", "The finest k-mesh has 1,728 points. The directions' energies are summed on it by tetrahedra, which have no smearing but converge more slowly with the k-mesh. The density, the spin and orbital moments and the elements' shares have a Gaussian smearing of 0.1 eV. The PAW data and the cutoff, of 561 eV, are the defaults of the DFT code.", "The remaining notes are on the crystal's structure and ground state.", "The crystal lies 10 meV per atom above another structure of this formula, one from our own calculations in space group P4/mmm.", "The ground state's bands, in r²SCAN, touch or overlap only slightly, and that functional can close a real gap."]}, "run_times": {"this_property": ["r²SCAN single point (12 atoms, 216 k-points, spin-polarised): 9 s on 4 vCPUs (AMD EPYC).", "NumPy and SciPy, dipolar sum over the spin density: 3 s on 4 vCPUs (AMD EPYC).", "r²SCAN single point with force-theorem magnetic anisotropy, continued from the converged state (12 atoms, 216 k-points, 1,728-point k-mesh for the non-self-consistent bands, spin-polarised): 2.2 min on 4 vCPUs (AMD EPYC).", "Together these used 9.8 vCPU-minutes."]}}